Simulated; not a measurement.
{"formula": "Rb2K3F5", "space_group": "C2/m", "property": "refractive index and optical absorption", "method": {"name": "r²SCAN by independent particles, moved to HSE06's gap, without excitons, local fields, phonons or spin–orbit coupling", "program": "dft", "known_error": "In our tests on 54 crystals with direct gaps over 1.2 eV, it missed the refractive index measured below the gap by 3% on average, while Abbe numbers were about a quarter too high, and absorption near the edge was often only half the measured."}, "notes": ["The onsets rest on HSE06's gap, which is too narrow in such halides, and leave out excitons, which lower a real edge and so take back part of that error. In our tests on five, that gap lay from 1.5 eV under the measured edge of absorption to 0.3 above it.", "The remaining notes are on the crystal's structure and ground state.", "The gap of a halide in r²SCAN is typically 25 to 35% too narrow, by our tests."], "structure": {"cell": {"a": 13.678, "b": 3.78, "c": 9.846, "beta": 126.06}, "sites": [["Rb", "4i", 0.1755, 0, 0.7725], ["K", "2a", 0, 0, 0], ["K", "4i", 0.3871, 0, 0.6245], ["F", "2d", 0, 0.5, 0.5], ["F", "4i", 0.2028, 0, 0.3068], ["F", "4i", 0.4054, 0, 0.0865]], "relaxed_in": "r²SCAN", "starting_structure": "a calculated one from the Alexandria database"}, "values": {"refractive_index_at_long_wavelengths": 1.41, "electronic_permittivity": 1.98, "refractive_index_at_589_nm": 1.41, "birefringence_at_long_wavelengths": 0.003, "birefringence_at_589_nm": 0.003, "abbe_number": 94, "onset_of_direct_absorption_at_1_per_μm_eV": 7.67, "onset_above_band_gap_eV": 0.11, "onset_of_direct_absorption_at_10_per_μm_eV": 8.59, "direct_absorption_at_589_nm_per_μm": 0, "efficiency_of_an_ideal_solar_cell_0.5_μm_thick_by_direct_absorption_percent": 0.0}, "ground_state": {"method": "r²SCAN", "program": "dft", "energy_above_hull_meV_per_atom": 41, "magnetic_order": "none"}, "notes_on_the_results": {"notes": ["Every transition is moved up by 1.30 eV, which makes the least direct gap 7.56 eV, as in HSE06. That is also its band gap.", "The transition across r²SCAN's least direct gap, at Γ, is weak: its Kane energy 2|p|²/m is 0.79 eV, as a mean over polarisations. The first transition at that point whose mean Kane energy is 1 eV or more lies 0.12 eV higher.", "Some polarisation reaches 1 per μm at 7.58 eV, and at 7.70 eV all of them do, a spread of 0.12 eV. The first polarisation lies at 49° from c and the last along b, 90° apart.", "Up to 15 eV, the mean ε₂, smoothed by 0.1 eV, has peaks of 1.2 at 11.3 eV and 1.5 at 12.1 eV."]}, "run_times": {"this_property": ["HSE06 single point with band energies (10 atoms, 30 k-points, bands at 4 k-points): 13 s on 16 vCPUs (Intel Xeon).", "r²SCAN single point with independent-particle optics (10 atoms, 80 k-points, 20-point k-mesh for the optics, 83 bands, k·p interpolation between the k-points): 60 s on 4 vCPUs (Intel Xeon).", "r²SCAN single point with independent-particle optics (10 atoms, 80 k-points, 1 k-point for the optics, 26 empty bands): 26 s on 4 vCPUs (Intel Xeon).", "Together these used 9.2 vCPU-minutes."]}}